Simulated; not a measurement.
{"material": "ZrSi₂ on AlN(0001)", "family": "contacts to nitride semiconductors", "design": {"semiconductor": "AlN", "face": "(0001)", "contact": "ZrSi2"}, "name": "ZrSi₂ on AlN(0001)", "semiconductor": "AlN", "semiconductor_face": "(0001)", "contact": "ZrSi2", "contact_structure": "C49", "contact_space_group": "Cmcm", "spin": "none, so any magnetic order is left out", "terminating_element": null, "segregated_element": null, "method": "Periodic cells of alternating semiconductor and contact, each with two interfaces and its own orientation of the contact, which takes the strain. The learned potential PET-MAD chose each cell's endings and arrangement. Our DFT code then relaxed all but the semiconductor's middle in r²SCAN (PAW, 480 eV). A barrier joins r²SCAN's Fermi level to the bulk's HSE06 band edges through the electrostatic potential in that middle, with spin–orbit coupling in the valence edge. It is the named face's, and the interface energy is the mean of that face's and the opposite one's. The interface energy is against the bulk semiconductor and the strained contact, whose strain energy is the learned potential's, at the chemical potentials given, and against the pure element for any added atoms. A relaxation has settled once its forces are under 0.12 eV/Å and the next step promises under 0.03 eV, or once they are under 0.35 eV/Å and two steps have gained under 0.03 eV.", "check_against_measurements": {"summary": "This method failed its comparison with measurements on such contacts. Against published electron barriers of 13 contacts on GaN and AlN, it was 1.16 eV off (root mean square), though studies of n-type and p-type layers differ by more than that among themselves. Within one study, the difference between two contacts was 1.00 eV off, which is worse than the 0.42 eV of predicting none. AlGaN₂, BN, most compounds and interface energies are unchecked. That comparison came before the search was made to favour stoichiometric faces, and a rerun of most of its cases was still worse than predicting none. The calculated gaps of GaN and AlN are 3.15 and 5.61 eV, against a measured 3.43 (Liu et al., MRS Proceedings) and 6.02 (Physical Review B 82, 075208, 2010). So these values are this method's, and aren't known to be a real contact's.", "properties": {}}, "notes": ["with one cell, the barrier is that of the arrangement found, and another search could give a different one", "on this polar face the barrier is rough, as the potential's slope in the semiconductor's middle is followed in a straight line to the face", "every interface is clean and at 0 K; the search lets the outer 3 to 4 Å of each crystal mix, which for a reactive metal can take up most or all of the contact, as that may be only 11 Å thick", "the search is short and can miss the lowest arrangement, and the barriers have no image lowering or band bending", "the k-mesh is shifted to leave out the zone's centre, so states at a band's very edge aren't sampled; a negative barrier means that the Fermi level lies in the band, and its size is rough", "VASP supplied the band edges' small steps from the k-mesh to the true extrema, and the spin–orbit shift", "the search could add or remove outer atoms, so the element that meets the contact needn't be the one that usually ends this face"], "caution": "Some of these results are doubtful; see the notes after them.", "electron_barrier_eV": 2.81, "hole_barrier_eV": 2.8, "hse06_band_gap_eV": 5.61, "interface_energy_J_per_m2": 1.04, "values_are": "means over the cells", "cells_without_a_result": 0, "barrier_standard_error_eV": 0.27, "barrier_standard_error_is": "from the 0.27 eV by which such a contact's cells usually scatter", "chemical_potentials_against_the_elements_eV": {"Al": -1.63, "N": -1.63, "Zr": -0.99, "Si": -0.5}, "cells": [{"contact_face": "(010)", "contact_strains_percent": [3.5, -0.5], "area_angstrom2": 41.8, "formula": "Al45N50Si25Zr16", "electron_barrier_eV": 2.81, "hole_barrier_eV": 2.8, "interface_energy_J_per_m2": 1.04, "rough_electron_barrier_at_the_opposite_face_eV": 2.38, "k_mesh": [6, 4, 1], "largest_force_eV_per_angstrom": 0.081, "relaxation_settled": true, "thickest_mixed_layer_angstrom": 0.0, "contact_atoms": 41, "contact_atoms_over_3.6_angstrom_from_the_semiconductors": 25, "structure_from_the_learned_potential": {"lattice_angstrom": [[0.0, 5.38, 0.0], [-7.765, -2.69, 0.0], [-1.602, -0.016, 40.294]], "species": ["Zr", "Zr", "Zr", "Si", "Si", "Si", "Si", "Si", "Si", "Zr", "Zr", "Zr", "N", "N", "N", "N", "N", "Al", "Al", "Al", "Al", "Al", "N", "N", "N", "N", "N", "Al", "Al", "Al", "Al", "Al", "N", "N", "N", "N", "N", "Al", "Al", "Al", "Al", "Al", "N", "N", "N", "N", "N", "Al", "Al", "Al", "Al", "Al", "N", "N", "N", "N", "N", "Al", "Al", "Al", "Al", "Al", "N", "N", "N", "N", "N", "Al", "Al", "Al", "Al", "Al", "N", "N", "N", "N", "N", "Al", "Al", "Al", "Al", "Al", "N", "N", "N", "N", "N", "Al", "Al", "Al", "Al", "Al", "N", "N", "N", "N", "N", "Al", "Al", "Al", "Al", "Al", "N", "N", "N", "N", "N", "Si", "Zr", "Zr", "Zr", "Zr", "Si", "Si", "Si", "Si", "Si", "Si", "Zr", "Zr", "Zr", "Si", "Si", "Si", "Si", "Si", "Si", "Zr", "Zr", "Zr", "Si", "Si", "Si", "Si", "Si", "Si"], "cartesian_positions_angstrom": [[-0.767, 5.059, -15.38], [-3.352, 2.387, -15.375], [-5.935, -0.295, -15.373], [-5.947, 2.377, -14.595], [-0.763, 2.368, -14.59], [-3.358, -0.282, -14.56], [-4.639, 3.69, -13.109], [-7.244, 1.042, -13.078], [-2.038, 1.04, -13.064], [-2.08, 3.679, -12.238], [-7.196, -1.686, -12.24], [-4.649, 0.988, -12.113], [-3.132, -0.05, -10.38], [-6.185, -0.051, -10.375], [-4.658, 2.522, -10.313], [-7.761, -2.576, -10.257], [-1.556, 2.804, -10.248], [-4.658, -1.016, -9.737], [-6.256, 1.762, -9.679], [-3.063, 1.762, -9.675], [-0.012, 1.895, -9.601], [-1.541, 4.589, -9.6], [-4.658, -0.925, -7.824], [-6.227, 1.778, -7.791], [-3.091, 1.778, -7.789], [-1.553, 4.509, -7.748], [-7.765, -0.872, -7.747], [-4.659, 2.672, -7.192], [-6.193, -0.007, -7.168], [-3.125, -0.007, -7.166], [-1.562, 2.702, -7.153], [-7.757, -2.678, -7.152], [-6.204, -0.002, -5.281], [-3.114, -0.002, -5.28], [-4.659, 2.686, -5.296], [0.004, 0.002, -5.272], [-1.557, 2.691, -5.272], [0.002, 1.796, -4.673], [-4.659, -0.904, -4.672], [-6.209, 1.791, -4.674], [-1.555, 4.486, -4.672], [-3.11, 1.791, -4.674], [0.0, 1.793, -2.781], [-4.659, -0.897, -2.781], [-6.212, 1.793, -2.781], [-1.553, 4.483, -2.781], [-3.106, 1.793, -2.781], [-6.212, 0.0, -2.193], [-3.106, 0.0, -2.193], [-4.659, 2.69, -2.193], [0.0, 0.0, -2.193], [-1.553, 2.69, -2.193], [-6.212, 0.0, -0.294], [-3.106, 0.0, -0.294], [-4.659, 2.69, -0.294], [0.0, 0.0, -0.294], [-1.553, 2.69, -0.294], [0.0, 1.793, 0.294], [-4.659, -0.897, 0.294], [-6.212, 1.793, 0.294], [-1.553, 4.483, 0.294], [-3.106, 1.793, 0.294], [0.0, 1.793, 2.193], [-4.659, -0.897, 2.193], [-6.212, 1.793, 2.193], [-1.553, 4.483, 2.193], [-3.106, 1.793, 2.193], [-6.212, 0.0, 2.781], [-3.106, 0.0, 2.781], [-4.659, 2.69, 2.781], [0.0, 0.0, 2.781], [-1.553, 2.69, 2.781], [-6.21, 0.0, 4.686], [-3.107, 0.001, 4.684], [-4.658, 2.69, 4.685], [-0.0, 0.0, 4.685], [-1.554, 2.69, 4.686], [0.0, 1.795, 5.266], [-4.657, -0.898, 5.27], [-6.211, 1.795, 5.266], [-1.556, 4.485, 5.265], [-3.108, 1.792, 5.27], [-1.557, 4.487, 7.172], [-7.763, -0.892, 7.174], [-6.212, 1.798, 7.174], [-4.653, -0.899, 7.181], [-3.109, 1.79, 7.182], [-1.555, 2.694, 7.742], [-6.205, 0.005, 7.745], [-0.004, 0.003, 7.74], [-4.66, 2.688, 7.758], [-3.105, -0.001, 7.763], [-6.197, 0.012, 9.652], [-1.554, 2.697, 9.65], [-0.012, 0.007, 9.652], [-4.662, 2.68, 9.684], [-3.104, -0.005, 9.69], [-7.752, -0.888, 10.195], [-3.091, 1.798, 10.233], [-6.235, 1.807, 10.222], [-1.552, 4.479, 10.237], [-4.666, -0.909, 10.248], [-7.723, -0.754, 12.076], [-3.043, 1.798, 12.161], [-4.683, -0.942, 12.151], [-6.405, 1.791, 12.161], [-1.427, 4.4, 12.192], [-7.76, 0.856, 12.704], [-4.723, 0.941, 13.019], [-1.447, 0.926, 13.203], [-3.128, 3.62, 13.293], [-6.237, -1.701, 13.528], [-7.69, -0.053, 15.158], [-7.709, 2.352, 15.367], [-4.8, 2.359, 15.408], [-2.388, -0.259, 15.524], [-4.857, -0.3, 15.464], [-2.342, 2.233, 15.546], [-1.044, 3.705, 17.549], [-6.242, -1.666, 17.44], [-3.674, 1.012, 17.614], [-1.055, 1.011, 18.336], [-6.255, 1.024, 18.34], [-3.662, 3.708, 18.358], [-7.54, -0.336, 19.866], [-4.972, 2.386, 19.87], [-2.36, -0.329, 19.884], [-7.544, 2.363, 20.652], [-4.96, -0.314, 20.648], [-2.368, 2.362, 20.648], [-6.247, -1.668, 22.779], [-3.66, 1.022, 22.779], [-1.073, 3.704, 22.775], [-1.068, 1.021, 22.787], [-6.248, 1.024, 22.785], [-3.66, 3.713, 22.78]]}, "structure_relaxed_in_r2scan": {"lattice_angstrom": [[0.0, 5.38, 0.0], [-7.765, -2.69, 0.0], [-1.611, -0.016, 40.343]], "species": ["Zr", "Zr", "Zr", "Si", "Si", "Si", "Si", "Si", "Si", "Zr", "Zr", "Zr", "N", "N", "N", "N", "N", "Al", "Al", "Al", "Al", "Al", "N", "N", "N", "N", "N", "Al", "Al", "Al", "Al", "Al", "N", "N", "N", "N", "N", "Al", "Al", "Al", "Al", "Al", "N", "N", "N", "N", "N", "Al", "Al", "Al", "Al", "Al", "N", "N", "N", "N", "N", "Al", "Al", "Al", "Al", "Al", "N", "N", "N", "N", "N", "Al", "Al", "Al", "Al", "Al", "N", "N", "N", "N", "N", "Al", "Al", "Al", "Al", "Al", "N", "N", "N", "N", "N", "Al", "Al", "Al", "Al", "Al", "N", "N", "N", "N", "N", "Al", "Al", "Al", "Al", "Al", "N", "N", "N", "N", "N", "Si", "Zr", "Zr", "Zr", "Zr", "Si", "Si", "Si", "Si", "Si", "Si", "Zr", "Zr", "Zr", "Si", "Si", "Si", "Si", "Si", "Si", "Zr", "Zr", "Zr", "Si", "Si", "Si", "Si", "Si", "Si"], "cartesian_positions_angstrom": [[-0.754, 5.043, -15.393], [-3.333, 2.373, -15.39], [-5.925, -0.319, -15.381], [-5.944, 2.363, -14.582], [-0.762, 2.34, -14.567], [-3.345, -0.305, -14.556], [-4.63, 3.661, -13.109], [-7.235, 1.004, -13.066], [-2.041, 0.982, -13.05], [-2.079, 3.604, -12.262], [-7.194, -1.739, -12.258], [-4.646, 0.959, -12.118], [-3.142, -0.044, -10.333], [-6.178, -0.047, -10.324], [-4.663, 2.536, -10.267], [-7.756, -2.582, -10.224], [-1.555, 2.797, -10.232], [-4.66, -1.01, -9.717], [-6.25, 1.763, -9.669], [-3.068, 1.766, -9.674], [-0.005, 1.888, -9.607], [-1.544, 4.586, -9.614], [-4.659, -0.924, -7.79], [-6.227, 1.78, -7.762], [-3.09, 1.78, -7.767], [-1.553, 4.509, -7.737], [-7.766, -0.87, -7.731], [-4.658, 2.672, -7.191], [-6.196, -0.006, -7.167], [-3.122, -0.007, -7.169], [-1.56, 2.705, -7.16], [-7.758, -2.676, -7.16], [-6.206, -0.002, -5.268], [-3.112, -0.001, -5.27], [-4.658, 2.685, -5.282], [0.002, 0.004, -5.264], [-1.556, 2.694, -5.265], [0.001, 1.797, -4.679], [-4.658, -0.903, -4.679], [-6.21, 1.792, -4.681], [-1.554, 4.487, -4.679], [-3.108, 1.792, -4.68], [0.0, 1.793, -2.781], [-4.659, -0.897, -2.781], [-6.212, 1.793, -2.781], [-1.553, 4.483, -2.781], [-3.106, 1.793, -2.781], [-6.212, 0.0, -2.193], [-3.106, 0.0, -2.193], [-4.659, 2.69, -2.193], [0.0, 0.0, -2.193], [-1.553, 2.69, -2.193], [-6.212, 0.0, -0.294], [-3.106, 0.0, -0.294], [-4.659, 2.69, -0.294], [0.0, 0.0, -0.294], [-1.553, 2.69, -0.294], [0.0, 1.793, 0.294], [-4.659, -0.897, 0.294], [-6.212, 1.793, 0.294], [-1.553, 4.483, 0.294], [-3.106, 1.793, 0.294], [0.0, 1.793, 2.193], [-4.659, -0.897, 2.193], [-6.212, 1.793, 2.193], [-1.553, 4.483, 2.193], [-3.106, 1.793, 2.193], [-6.212, 0.0, 2.781], [-3.106, 0.0, 2.781], [-4.659, 2.69, 2.781], [0.0, 0.0, 2.781], [-1.553, 2.69, 2.781], [-6.21, 0.001, 4.68], [-3.107, 0.001, 4.677], [-4.658, 2.69, 4.679], [-0.0, 0.001, 4.678], [-1.554, 2.69, 4.68], [0.0, 1.795, 5.27], [-4.657, -0.897, 5.275], [-6.212, 1.795, 5.271], [-1.555, 4.485, 5.27], [-3.107, 1.792, 5.275], [-1.556, 4.487, 7.165], [-7.763, -0.893, 7.167], [-6.214, 1.798, 7.168], [-4.655, -0.898, 7.176], [-3.107, 1.79, 7.176], [-1.553, 2.696, 7.756], [-6.208, 0.004, 7.76], [-0.005, 0.004, 7.756], [-4.66, 2.687, 7.769], [-3.104, -0.002, 7.777], [-6.2, 0.012, 9.653], [-1.552, 2.701, 9.648], [-0.014, 0.012, 9.655], [-4.663, 2.677, 9.674], [-3.101, -0.008, 9.685], [-7.758, -0.884, 10.226], [-3.088, 1.797, 10.254], [-6.234, 1.81, 10.24], [-1.55, 4.479, 10.268], [-4.664, -0.912, 10.262], [-7.738, -0.736, 12.092], [-3.046, 1.795, 12.145], [-4.678, -0.956, 12.145], [-6.399, 1.812, 12.159], [-1.424, 4.404, 12.201], [-7.747, 0.872, 12.722], [-4.722, 0.936, 13.01], [-1.45, 0.922, 13.252], [-3.14, 3.625, 13.305], [-6.241, -1.685, 13.539], [-7.653, -0.122, 15.24], [-7.68, 2.29, 15.354], [-4.806, 2.31, 15.423], [-2.375, -0.266, 15.544], [-4.845, -0.28, 15.455], [-2.345, 2.25, 15.558], [-1.032, 3.688, 17.573], [-6.237, -1.678, 17.453], [-3.669, 0.994, 17.632], [-1.047, 0.996, 18.346], [-6.249, 1.007, 18.353], [-3.652, 3.691, 18.389], [-7.534, -0.342, 19.874], [-4.97, 2.361, 19.877], [-2.351, -0.343, 19.894], [-7.54, 2.346, 20.704], [-4.955, -0.339, 20.694], [-2.365, 2.346, 20.695], [-6.248, -1.673, 22.822], [-3.661, 1.008, 22.817], [-1.076, 3.69, 22.819], [-1.074, 1.0, 22.834], [-6.251, 1.002, 22.839], [-3.662, 3.688, 22.832]]}}], "notes_on_the_results": {"known_limit": "This design's search didn't favour stoichiometric faces.", "notes": ["in cell 1 the two interfaces together hold much more N than the semiconductor's formula gives, as the search could add and remove atoms; a real contact with less N to draw on could have another barrier", "the chemical potentials given are in the middle of the range that the two crystals allow; the search could add or remove atoms at those, as if from a reservoir, and the interface energy includes what that gained; had the two crystals been their only source, with pure elements left over, the same cells would give about 3.3 J/m², or less if those elements reacted in turn"]}, "run_times": ["structure search with the learned potential PET-MAD (136 atoms): 676 s on 16 vCPUs (AMD EPYC).", "r²SCAN relaxation in our DFT code (136 atoms): 137 s on 16 vCPUs (AMD EPYC).", "r²SCAN single point in our DFT code (136 atoms): 411 s on 16 vCPUs (Intel Xeon)."]}